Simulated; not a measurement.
{"formula": "GaAlP2", "space_group": "R3m", "property": "point defect", "of": {"defect": "interstitial H"}, "method": {"name": "DD-RSH-CAM supercell at one k-point, with the atoms held where r²SCAN left them after a search in PBEsol, and corrected for its size", "program": "VASP 6.6.1, with our DFT code for the band gap and the permittivities, and pydefect 0.10.1 for the correction", "known_error": "Hydrogen's levels were 0.13 eV from measured ones on average in eight semiconductors."}, "notes": ["Charges from +1 to −1 were calculated, in a supercell of 48 atoms whose images lie 10.2 Å apart. There, at one mean-value k-point, away from Γ, VASP relaxed twelve defect structures with PBEsol, and then, with r²SCAN, the best at each charge that the defect held. A relaxation stops, often at its first step in the second functional, once it is predicted to gain under 4 meV more in the first or 8 meV in the second, and that gain is counted. One that runs out of steps may have up to 50 meV left. The size correction (after Kumagai and Oba) uses a static permittivity of 10.4 to 10.5 by axis.", "Only its likeliest places were calculated, so a lower one may have been missed. Only the nearest neighbours are listed, so longer bonds may be left out.", "The remaining notes are on the crystal's structure and ground state.", "The gap in r²SCAN is typically 20 to 30% too narrow, by our tests."], "structure": {"cell": {"a": 3.866, "c": 18.936}, "sites": [["Ga", "3a", 0, 0, 0], ["Al", "3a", 0, 0, 0.4997], ["P", "3a", 0, 0, 0.125], ["P", "3a", 0, 0, 0.6249]], "relaxed_in": "r²SCAN", "starting_structure": "a guess, made by putting other elements into another crystal's structure, and relaxing or resizing it with learned potentials"}, "values": {"host_band_gap_eV": 2.37, "stable_charges": [1, -1], "transition_levels": [{"charges": "+1/-1", "above_valence_band_eV": 1.29, "below_conduction_band_eV": 1.09}]}, "ground_state": {"method": "r²SCAN", "program": "our DFT code", "energy_above_hull_meV_per_atom": 3, "magnetic_order": "none"}, "notes_on_the_results": {"notes": ["VASP then ran DD-RSH-CAM on three of the defect's structures and on the perfect cell, with the atoms held. Those are the states that were stable in r²SCAN or might become so, and the hybrid hasn't tested any other charge. The valence-band top is the perfect cell's highest level, moved by r²SCAN's step from its k-point to the true top, and the gap of 2.4 eV is DD-RSH-CAM's by our DFT code. DD-RSH-CAM's share of exact exchange falls from 100% at short range to 12% at long range, which is the inverse of the crystal's electronic permittivity, and is half way between at 0.4 Å.", "As the Fermi level rises through the gap, the defect's charge goes from +1 to −1. (+1/−1) lies 1.29 eV above the valence-band top and 1.09 eV below the conduction-band bottom. It takes more than one electron at once (negative U), and there the charge 0 lies 0.72 eV higher.", "Counting from the valence-band top, the study from r²SCAN's energies, in HSE06's gap of 2.3 eV, has (+1/−1) at 1.18 eV. That puts (+1/−1) 1.08 eV below HSE06's conduction-band bottom.", "At a charge of +1, it has 1 P at 1.40 Å. At a charge of −1, it has 3 Al at 1.96 to 2.08 Å."]}, "run_times": {"this_property": ["Our DFT code, r²SCAN DFPT permittivity and Born charges with their ground state (4 atoms, 196 k-points, further k-points of its own for the field's response): 19 s on 4 vCPUs (AMD EPYC).", "Our DFT code, RPA@r²SCAN dielectric matrix at one q-point with its ground state (4 atoms, 4 k-points, 733 empty bands, 150 eV screening cutoff): 6 s on 4 vCPUs (AMD EPYC).", "Our DFT code, DD-RSH-CAM single point (4 atoms, 108 k-points): 11 s on 16 vCPUs (AMD EPYC).", "Our DFT code, DD-RSH-CAM's screened stand-in single point with band energies (4 atoms, 108 k-points, bands at 1 k-point): 16 s on 16 vCPUs (AMD EPYC).", "Our DFT code, r²SCAN single point (4 atoms, 108 k-points): 4 s on 4 vCPUs (AMD EPYC).", "Our DFT code, HSE06 single point with band energies (4 atoms, 108 k-points, bands at 1 k-point): 13 s on 16 vCPUs (AMD EPYC).", "Our DFT code, r²SCAN single point with band energies (4 atoms, 256 k-points, bands at 4 k-points): 3 s on 4 vCPUs (AMD EPYC).", "Our DFT code, r²SCAN DFPT Γ-point phonons, permittivity and Born charges with their ground state (4 atoms, 196 k-points, further k-points of its own for the field's response): 23 s on 4 vCPUs (AMD EPYC).", "pydefect, finite-size charge corrections, 14 runs: 1 to 3 s each on 4 vCPUs, summing to 30 s.", "Its runs, timed or not, include those on the perfect crystal, and the semilocal search for the defect's structures."]}}